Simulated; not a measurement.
{"formula": "La4Co2Cd3", "space_group": "P2/m", "property": "electric field gradients and quadrupole couplings", "method": {"name": "r²SCAN", "program": "dft", "known_error": "In our tests on 74 crystals, none a known magnet or with a U, 83 quadrupole couplings lay typically 10% from the measured ones, but small ones can be far off, and in four salts with nearly degenerate d orbitals Fe's Mössbauer splittings were mostly 1.6 to 3 times too large."}, "notes": ["The gradients are for atoms at rest. Vzz is the tensor's principal value of largest size. A coupling is the size of eQVzz/h, for the isotope's tabulated quadrupole moment Q (Stone, IAEA, INDC(NDS)-0833, 2021). A site's number counts its element's sites in the structure's order.", "The gradients are those of the magnetic state, whose order, uneven filling of the orbitals or slight distortion can give a site a gradient or an asymmetry that the structure's symmetry forbids. Where it makes a site's atoms differ, the largest is given. An NQR line leaves out the hyperfine field of that order, which would split it.", "The remaining notes are on the crystal's structure and ground state.", "r²SCAN puts the magnetic metals Cr, Fe and Co too low in energy beside many of their compounds, so one that has been made can seem unstable, most of all where that element is among its competing phases.", "r²SCAN can give a metal moments that are too large, or that the real one lacks, and can choose the wrong order."], "caution": "The crystal's structure or ground state is in some doubt; see the notes after the results.", "structure": {"cell": {"a": 7.788, "b": 3.775, "c": 8.444, "beta": 108.34}, "sites": [["La", "2m", 0.0895, 0, 0.7157], ["La", "2m", 0.3902, 0, 0.1908], ["Co", "2n", 0.3535, 0.5, 0.9016], ["Cd", "1b", 0, 0.5, 0], ["Cd", "2n", 0.3061, 0.5, 0.5075]], "relaxed_in": "r²SCAN", "starting_structure": "a calculated one from the Open Quantum Materials Database"}, "values": {"sites": {"La1": {"Vzz_1e21_V_per_m2": 7.07, "asymmetry": 0.42, "isotope": "139La", "quadrupole_coupling_size_MHz": 35.2, "highest_NQR_line_MHz": 7.41}, "La2": {"Vzz_1e21_V_per_m2": -3.79, "asymmetry": 0.3, "isotope": "139La", "quadrupole_coupling_size_MHz": 18.9, "highest_NQR_line_MHz": 4.01}, "Co": {"Vzz_1e21_V_per_m2": 4.11, "asymmetry": 0.09, "Vzz_axis": "along b", "isotope": "59Co", "quadrupole_coupling_size_MHz": 41.8, "highest_NQR_line_MHz": 8.95}, "Cd1": {"Vzz_1e21_V_per_m2": -9.67, "asymmetry": 0.29}, "Cd2": {"Vzz_1e21_V_per_m2": 5.61, "asymmetry": 0.76}}}, "ground_state": {"method": "r²SCAN", "program": "dft", "energy_above_hull_meV_per_atom": 39, "magnetic_order": "antiferromagnetic", "kind_of_order_is_decided_in_this_method": false}, "notes_on_the_results": {"notes": ["By Löwdin's projections, Co's d orbitals hold 7.85 electrons, and dxy + dx²−y² − (dxz + dyz)/2 − dz² is +0.01, with z along the axis of Vzz. These counts move charge from anions to cations, so they compare only between sites with like neighbours, and to about 0.03 electron. A positive imbalance makes Vzz more positive, but uneven p orbitals, which aren't counted, often outweigh it.", "At La1, La2, Cd1 and Cd2, a coarser mesh of k-points may change the gradient by up to a quarter, or by 0.04 × 10²¹ V/m² where it is small.", "The remaining notes are on the crystal's structure and ground state.", "The magnetic order is undecided, since the lowest states are too close to rank with confidence."]}, "run_times": {"this_property": ["r²SCAN single point with electric field gradients, 2 runs (18 atoms, spin-polarised): 43 s (192 k-points) and 1.9 min (420 k-points) on 16 vCPUs (AMD EPYC).", "r²SCAN single point (18 atoms, 192 k-points, spin-polarised): 56 s on 16 vCPUs (AMD EPYC).", "Together these used 57 vCPU-minutes."]}}